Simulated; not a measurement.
{"formula": "CsOsF8", "space_group": "P4/nmm", "property": "band gap", "method": {"name": "HSE06, without phonons or spin–orbit coupling", "program": "dft", "known_error": "In our one test on a magnet of a 4d or 5d metal HSE06's gap was about 2 eV wider than the measured one, and in 44 magnetic insulators of 3d metals it missed by 0.7 eV on average."}, "notes": ["Whether the gap is direct is judged in the zone of the magnetic cell, which is twice as large as the crystal's primitive cell and folds its bands.", "Excitations within a partly filled d shell can absorb light far below this gap.", "Spin–orbit coupling, which is left out, may change this gap.", "An atomic sphere holds only a third to three quarters of a 4d or 5d ion's spin.", "The remaining notes are on the crystal's structure and ground state.", "The magnetic orders were compared without spin–orbit coupling, which is strong on Os, and can change which is lowest.", "r²SCAN can choose the wrong magnetic order, or give one to a crystal that really has none."], "values": {"band_gap_eV": 2.89, "gap_type": "direct", "least_direct_gap_eV": 2.89, "band_gap_with_spin_orbit_eV": null, "sizes_of_the_largest_moments_within_atomic_spheres_μB": {"Os": 0.51}}, "structure": {"origin_choice": 2, "cell": {"a": 7.862, "c": 5.094}, "sites": [["Cs", "2a", 0.75, 0.25, 0], ["Os", "2c", 0.25, 0.25, 0.3839], ["F", "8i", 0.25, 0.0449, 0.5799], ["F", "8j", 0.1054, 0.1054, 0.1823]], "relaxed_in": "r²SCAN", "starting_structure": "a guess, made by putting other elements into another crystal's structure, and relaxing or resizing it with learned potentials"}, "ground_state": {"method": "r²SCAN", "program": "dft", "energy_above_hull_meV_per_atom": 0, "band_gap_eV": 1.42, "band_gap_with_spin_orbit_eV": 1.37, "magnetic_order": "antiferromagnetic"}, "notes_on_the_results": {"notes": ["HSE06 with spin–orbit coupling isn't set up here for magnets. The change that the coupling makes in r²SCAN would leave a gap of 2.84 eV, but what it does to this partly filled shell there needn't hold in HSE06."]}, "run_times": {"this_property": ["HSE06 single point with band energies (40 atoms, 18 k-points, bands at 4 k-points, spin-polarised): 1.7 min on 32 vCPUs (Intel Xeon)."]}}